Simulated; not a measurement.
{"formula": "LaInO3", "space_group": "P6_3cm", "property": "a calculation that gave no result", "of": {"calculation": "a search for hops corrected by DFT", "settings": {"ion": "O", "by": "vacancy", "directions": 1}}, "method": {"name": "a search for hops corrected by DFT, for the crystal as relaxed in r²SCAN", "program": "UPET 0.3.1, and the DFT code"}, "notes": ["The remaining notes are on the crystal's structure and ground state.", "The gap in r²SCAN is typically 20 to 30% too narrow, by our tests."], "structure": {"cell": {"a": 6.61, "c": 12.437}, "sites": [["La", "2a", 0, 0, 0], ["La", "4b", "1/3", "2/3", 0.0302], ["In", "6c", 0.3337, 0, 0.2682], ["O", "2a", 0, 0, 0.2886], ["O", "4b", "1/3", "2/3", 0.2524], ["O", "6c", 0.3136, 0, 0.1012], ["O", "6c", 0.3531, 0, 0.4347]], "relaxed_in": "r²SCAN", "starting_structure": "a calculated one from the Alexandria database"}, "ground_state": {"method": "r²SCAN", "program": "dft", "energy_above_hull_meV_per_atom": 25, "magnetic_order": "none"}, "notes_on_the_results": {"notes": ["No barrier is given for O by vacancies, since DFT didn't settle the saddle in 10 steps from the learned potential's structure. The search ran in the learned potential PET-MAD, in a supercell of 90 atoms that repeats every 11.4 Å, with the crystal's lattice held. The vacancy is made by removing O²⁻, against a uniform background charge. As the potential relaxes it in this supercell, without DFT, the vacancy is lowest at O4. It is 0.02 eV higher at O3, 0.10 eV higher at O2 and 0.21 eV higher at O1. In r²SCAN, O2 is the lowest, and O1 is 0.17 eV higher, O3 is 0.29 eV higher and O4 is 0.31 eV higher. Energies are counted from the vacancy's lowest form, and the potential's values, in the same supercell, are in brackets. Those values and all of the potential's other figures below come from structures that the potential relaxed and DFT didn't. The potential's figures are counted from its own lowest form, which it puts 0.10 eV below the one that is lowest in r²SCAN. The vacancy's hops calculated in r²SCAN are one from O2 to O4, of 3.12 Å, with its saddle at 0.81 eV (1.42); one from O2 to O3, of 2.95 Å, at 0.82 eV (1.43); one from O2 to O2, of 3.82 Å along ⟨1 −1 0⟩, at 2.60 eV (1.78). DFT's steps broke off before they had settled the saddle at 2.60 eV, so that energy is only the last step's, and is no result. The potential's own energies, on structures that it relaxed and DFT didn't, give 1.42 eV in this supercell. Taken as they stand, DFT's give a path in the ab plane at 0.81 eV. That figure comes from a run that broke down, so it is no result. The potential's own figures are also in doubt, since the top of a hop that may decide the barrier changes from 1.42 to 0.88 eV between supercells of 90 and 270 atoms. Within one search, any second potential only recalculates the energies, with no atom moved, and its figures aren't given here.", "The remaining notes are on the crystal's structure and ground state.", "The crystal lies 25 meV per atom above another structure of this formula, a measured one (COD 2013696) in space group Pnma."]}, "run_times": {"this_calculation": ["The learned potential PET-MAD, relaxations and nudged elastic bands for a vacancy's hops, then single points of the smaller cell in PET-OMat (89 atoms, at least 9 paths, minima and saddles relaxed again with 269 atoms): 78 min on 16 vCPUs (Intel Xeon).", "The learned potential PET-MAD, finite-difference Hessian to precondition DFT's steps, 7 runs (89 atoms): 85 s to 2.4 min each on 4 vCPUs (AMD EPYC), summing to 15 min.", "r²SCAN single point, 49 runs (89 atoms, 1 k-point, charged cell): 29 to 59 s each on 4 vCPUs, summing to 33 min.", "Together these used 24 vCPU-hours."]}}